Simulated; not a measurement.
{"formula": "BiGaO4", "space_group": "Cmmm", "property": "optical response and colour of a metal", "method": {"name": "r²SCAN", "program": "dft", "known_error": "In our tests on 21 metals, its reflectance near 633 nm missed the measured one by 4 percentage points in the median, but by 19 to 28 in copper, TiN and AuAl₂, and in an earlier test by 38 in VN."}, "notes": ["The spectrum is that of independent particles, without local fields or spin–orbit coupling. The free electrons' damping isn't calculated, but taken as 0.1 eV. The transitions between bands are smeared by 0.1 eV, and their lifetimes, which would smooth peaks and dips, are left out.", "A reflectance is a flat surface's at normal incidence, and the colour is that of its mirror reflection in daylight. They and ε are means over polarisations. The film is free-standing and has that mean ε, and the sunlight is AM1.5G. The sphere is far smaller than the wavelength, and a value for a range is a mean over photon energy."], "caution": "Some of these results are doubtful; see the notes after them.", "values": {"unscreened_plasma_energy_of_free_electrons_eV": null, "polarisation_of_plasmon_and_onset": "none, as they are those of the mean ε", "lowest_plasmon_eV": null, "interband_onset_eV": 0.81, "reflectance_percent": {"450 nm": 20, "550 nm": 19, "633 nm": 20, "650 nm": 20}, "permittivity_at_633_nm": {"ε1": 6.2, "ε2": 1.9}, "interband_ε2": {"0.5 eV": 0.06, "0.75 eV": 0.76, "1 eV": 1.5, "1.25 eV": 1.6, "1.5 eV": 1.6, "2 eV": 2.0, "3 eV": 2.6, "5 eV": 2.6}, "colour_CIELAB": {"L*": 51, "a*": 0, "b*": 0, "C*": 0}, "sunlight_absorbed_by_an_opaque_piece_percent": 80, "daylight_through_a_10_nm_film_percent": 75, "width_of_hyperbolic_range_eV": 0.0, "absorption_of_a_small_sphere_in_water_um2_per_um3": {"400 to 700 nm": 6.0, "700 to 1350 nm": 2.3}, "mean_interband_ε2_from_800_to_2500_nm": 1.2}, "structure": {"cell": {"a": 6.554, "b": 6.686, "c": 3.218}, "sites": [["Bi", "2a", 0, 0, 0], ["Ga", "2c", 0.5, 0, 0.5], ["O", "4g", 0.3156, 0, 0], ["O", "4j", 0, 0.2053, 0.5]], "relaxed_in": "r²SCAN", "starting_structure": "a calculated one from the Alexandria database"}, "ground_state": {"method": "r²SCAN", "program": "dft", "energy_above_hull_meV_per_atom": 80, "magnetic_order": "none"}, "notes_on_the_results": {"notes": ["In this method it is a semimetal, whose few free carriers depend on how the Fermi level is smeared. Their plasma energy comes out about 0.4 eV (0.4 along a, 0.3 along b and 0.3 along c), which is too rough to count as a value, and the plasmon gets none either.", "Up to 8 eV, the mean ε₂ of the transitions between bands has local peaks of 4.0 at 3.8 eV and 4.2 at 4.4 eV. It first reaches 1 at 0.81 eV.", "At 633 nm, depending on the polarisation, it reflects 22% along a, 15% along b and 21% along c, a contrast of 7 points.", "Between 0.5 and 5 eV, a small sphere of it in water absorbs with its most prominent peak at 4.64 eV, where its cross-section for each volume is 33 μm² per μm³ and ε is 1.1 + 4.6i for the polarisation that absorbs most. The sphere's plasmon needs ε₁ near −3.5 and a small ε₂.", "The remaining notes are on the crystal's structure and ground state.", "The ground state's bands, in r²SCAN, touch or overlap only slightly, and that functional can close a real gap."]}, "run_times": {"this_property": ["r²SCAN single point with independent-particle optics (6 atoms, 448 k-points, 24 empty bands): 9.2 min on 4 vCPUs (AMD EPYC)."]}}